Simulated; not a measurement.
{"formula": "Ba3Zn2(BO3)3F", "space_group": "Pnma", "property": "spin–orbit splittings at the band edges", "method": {"name": "r²SCAN with spin–orbit coupling", "program": "dft", "known_error": "In our tests on 11 semiconductors with no atom heavier than tellurium, r²SCAN's split-off energies were typically 5% under the measured ones (in Carrier and Wei, arXiv:cond-mat/0403409), while its gaps are usually too narrow, and its spin splittings have had only one test against measurement (Sakano et al., arXiv:1205.3005)."}, "notes": ["The bands, and so the gap, were made self-consistent with spin–orbit coupling, with no atom moved.", "The crystal has an inversion, which with time reversal keeps every level twofold, so no band's spins are split.", "Coordinates of k are in the reciprocal axes of the conventional cell.", "The remaining notes are on the crystal's structure and ground state.", "The gap in r²SCAN is typically 20 to 30% too narrow, by our tests."], "structure": {"cell": {"a": 8.126, "b": 17.39, "c": 7.137}, "sites": [["Ba", "4c", 0.1841, 0.25, 0.1371], ["Ba", "8d", 0.039, 0.1215, 0.6537], ["Zn", "8d", 0.0688, 0.5822, 0.909], ["B", "4c", 0.3083, 0.25, 0.5619], ["B", "8d", 0.2507, 0.0392, 0.0977], ["O", "4c", 0.2513, 0.25, 0.742], ["O", "8d", 0.0888, 0.5506, 0.6547], ["O", "8d", 0.1632, 0.0996, 0.0213], ["O", "8d", 0.1638, 0.6828, 0.9625], ["O", "8d", 0.1831, 0.5328, 0.115], ["F", "4c", -0.0054, 0.25, 0.4364]], "relaxed_in": "r²SCAN", "starting_structure": "a calculated one from the Materials Project"}, "values": {"r²SCAN_gap_without_the_coupling_eV": 4.21, "r²SCAN_gap_with_the_coupling_eV": 4.22, "valence_top_at": "near k = (0.42, 0, 0)", "conduction_bottom_at": "Γ", "valence_spin_splitting_meV": 0, "valence_spin_splitting_coefficient_α_eV_Å": 0, "conduction_spin_splitting_meV": 0, "conduction_spin_splitting_coefficient_α_eV_Å": 0}, "ground_state": {"method": "r²SCAN", "program": "dft", "energy_above_hull_meV_per_atom": 10, "magnetic_order": "none"}, "notes_on_the_results": {"notes": ["Without the coupling, neither edge is a threefold level that lies clear of the other bands, so no split-off energy is given."]}, "run_times": {"this_property": ["r²SCAN+SOC single point with band energies (72 atoms, 12 k-points, with a search for the band edges over many further k-points): 1.8 min on 16 vCPUs (AMD EPYC)."]}}